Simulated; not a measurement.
{"material": "amorphous Al₃₂Si₂₅Ti₂₃Hf₂₀ oxide", "family": "amorphous high-κ oxides", "design": {"base": "Al", "second": "Si", "second_percent": 25, "third": "Hf", "third_percent": 20, "fourth": "Ti", "fourth_percent": 23, "nitrogen": 0}, "nominal_atomic_percent": {"Al": 11.27, "Hf": 7.04, "O": 64.79, "Si": 8.8, "Ti": 8.1}, "method": "The learned potential PET-MAD-S 1.6 cooled 6 melts of about 100 atoms (starting temperature 3500 to 4300 K) at 78 to 95 K/ps, with its pressure corrected to DFT's, to 45% of their starting temperature, and then to 300 K in a few ps. r²SCAN+rVV10 then relaxed each glass's atoms and volume at 0 K. Springs kept the hot anions from pairing. So fast a quench leaves more disorder than a real glass has, and the composition may really crystallise or unmix. VASP then calculated the cells in r²SCAN+rVV10 at one k-point, without spin. A cell counts as relaxed if no force is over 0.15 eV/Å. A learned potential proposes how the ions follow a strain or a field, and directions in which it slides are pinned. That can leave one cell's modulus a fifth too high. The moduli are Voigt's averages, an upper bound. Neighbours are counted within 1.32 times the cation's usual distance to its three nearest anions, and their means are over the cations. The mean bond length averages each kind of bond's median. The formation energy is from the elements' crystals and molecules, whose runs had their own cutoff and k-meshes, with no correction. The electrons' responses are plain r²SCAN's. The spectrum is of independent electrons on a finer mesh, with the empty bands raised by HSE06's shift. Tauc's line is fitted where α is 30,000 to 200,000 per cm, and no gap is given where it ends well below the cells' lowest transitions. The index is at 633 nm, from ε∞ in a finite field, with that spectrum's dispersion.", "check_against_measurements": {"summary": "Against measurements on dense films and bulk glasses of oxides and oxynitrides, this method's mean error, and its root-mean-square error in a change, were: density 1% low and 5% (45 cases); Young's modulus 18% low and 21% (29 cases); index 1% high and 3% (34 cases); dielectric constant κ 3% low and 37% (76 cases); Tauc gap 13% low and 23% (31 cases, and 1 with no value). Over amorphous materials of all sorts, they were 1% high and 2% for 50 bond lengths, and 1% high and 13% for 53 coordination numbers. No formation energy or thermal conductivity was compared.", "properties": {"density": {"bar": "met", "least_change_taken_as_resolved": "12%"}, "Young's modulus": {"bar": "missed, with an error in a change of 21% (23% among films), against a bar of 11% and 64% for predicting no change", "least_change_taken_as_resolved": "26%"}, "refractive index": {"bar": "missed, with an error in a change of 4.1% among films, against a bar of 3.5% and 19% for predicting no change", "least_change_taken_as_resolved": "7%"}, "dielectric constant κ": {"bar": "missed, with an error in a change of 37% (45% among films), against a bar of 15% and 90% for predicting no change", "least_change_taken_as_resolved": "57%"}, "Tauc gap": {"bar": "missed, with an error in a change of 23%, against a bar of 9% and 39% for predicting no change", "least_change_taken_as_resolved": "26%"}, "mean bond length": {"bar": "missed, with an error in a change of 2.7% among films, against a bar of 2% and 22% for predicting no change", "least_change_taken_as_resolved": "4%"}, "mean coordination number": {"bar": "missed, with an error in a change of 13% (15% among films), against a bar of 10% and 69% for predicting no change", "least_change_taken_as_resolved": "17%"}}}, "density_g_per_cm3": {"mean": 4.389, "standard_error": 0.055, "cells": 6}, "youngs_modulus_gpa": {"mean": 110.632, "standard_error": 3.026, "cells": 6}, "refractive_index": {"mean": 1.869, "standard_error": 0.016, "cells": 4}, "static_dielectric_constant": {"mean": 11.314, "standard_error": 0.711, "cells": 4}, "tauc_gap_ev": {"mean": 4.332, "standard_error": 0.065, "cells": 4}, "mean_coordination": {"mean": 4.882, "standard_error": 0.024, "cells": 6}, "mean_bond_length_angstrom": {"mean": 1.871, "standard_error": 0.006, "cells": 6}, "formation_energy_ev_per_atom": {"mean": -3.244, "standard_error": 0.005, "cells": 6}, "reuss_lower_bound_on_youngs_modulus_gpa": 101.517, "neighbours": {"Al": {"O": {"number": 4.397, "median_distance_angstrom": 1.789}}, "Hf": {"O": {"number": 6.214, "median_distance_angstrom": 2.1}}, "O": {"Al": {"number": 0.767, "median_distance_angstrom": 1.789}, "Hf": {"number": 0.669, "median_distance_angstrom": 2.1}, "Si": {"number": 0.549, "median_distance_angstrom": 1.628}, "Ti": {"number": 0.669, "median_distance_angstrom": 1.935}}, "Si": {"O": {"number": 4.038, "median_distance_angstrom": 1.628}}, "Ti": {"O": {"number": 5.327, "median_distance_angstrom": 1.935}}}, "spectrum": {"note": "Near and below the gap it includes the defect states that so fast a quench leaves.", "photon_energy_ev": [3.3, 3.8, 4.3, 4.8, 5.3, 5.8, 6.3, 6.8, 7.3], "epsilon_2": [0.0, 0.0, 0.029, 0.26, 0.886, 1.701, 1.882, 1.951, 2.115]}, "notes_on_the_results": {"remarks": ["HSE06's highest filled and lowest empty levels at Γ, which may be a defect's, lie 4.16, 4.18, 4.31, 3.91 eV apart in the cells. It puts the six levels on each side of the gap 1.28 eV further apart, on average, than r²SCAN does.", "Tauc's line is fitted to the cells' mean r²SCAN spectrum of independent electrons, raised by that much, where α is 30,000 to 200,000 cm⁻¹. α first reaches 10,000 cm⁻¹ at 4.55 eV and 100,000 cm⁻¹ at 5.30 eV.", "The cells' own indices are 1.899, 1.894, 1.834, 1.848, and those cells' mean density is 4.421 g/cm³."]}, "run_times": ["melt and quench on the learned potential PET-MAD-S 1.6 (with VASP's single points, to correct its pressure), 6 runs (97 to 102 atoms): 6,114 to 6,402 s each on 4 vCPUs (AMD EPYC).", "r²SCAN+rVV10 relaxation in VASP, 6 runs (97 to 102 atoms): 219 to 1,001 s each on 16 vCPUs (AMD EPYC, Intel Xeon).", "r²SCAN response to a field in VASP, 4 runs (97 to 102 atoms): 712 to 1,243 s each on 16 vCPUs (AMD EPYC, Intel Xeon).", "r²SCAN+rVV10 force constants in VASP, 4 runs (97 to 102 atoms): 436 to 1,243 s each on 16 vCPUs (AMD EPYC, Intel Xeon).", "r²SCAN+rVV10 elastic constants in VASP, 6 runs (97 to 102 atoms): 667 to 1,368 s each on 16 vCPUs (AMD EPYC, Intel Xeon).", "HSE06 levels in VASP, 4 runs (97 to 102 atoms): 161 to 244 s each on 16 vCPUs (AMD EPYC, Intel Xeon).", "r²SCAN optical spectrum in VASP, 4 runs (97 to 102 atoms): 532 to 735 s each on 16 vCPUs (AMD EPYC, Intel Xeon).", "r²SCAN response to a field in VASP (again, by damped steps, as the Born charges had missed their sum rule) (102 atoms): 2,551 s on 16 vCPUs (AMD EPYC)."]}